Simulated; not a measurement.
{"formula": "AuTc(PO4)2", "space_group": "P-1", "property": "orbital make-up of the electronic states", "method": {"name": "r²SCAN, with Löwdin's projections of the states", "program": "our DFT code", "known_error": "In our tests on 61 crystals, our DFT code and VASP agreed within 0.05 eV on a centre and 1 point on a share nine times in ten, but another choice of orbitals often changes a share by 10 to 60% of itself, and typically moves a centre by 0.1 eV, or by 0.3 for an early metal's d and 0.7 for a metal's p."}, "notes": ["Our DFT code projects the states on free atoms' orbitals, made orthogonal by Löwdin's method, and our own script averages over energy, so counts and shares are approximate.", "A shell's centre is the mean energy of the middle 80% of its filled states, over all its element's atoms, and its marks are the means around their 10% and 90% points. Its count includes its share of the bonds, so a formally empty shell has one too.", "What a shell has below the lowest energy that is counted, as in the 2s bands of N, O and F, is left out, so its count can be short.", "Energies are from the valence-band top, and states are counted down to −12 eV. A shell may have gaps between its marks, so its centre is a mean and needn't be a level. Weight in a distant band can pull a mark far out, and the centre too.", "The shares of the highest filled and the lowest empty state are means over any states that are degenerate with them. Those within 0.3 eV can differ, since a flatter band nearby can outweigh that state.", "The rest of the states lies in shells that aren't named, such as most elements' outer s, or in no orbital, as between the atoms. Most metals' empty p shells aren't projected on, so their neighbours' counts and shares take in part of that weight.", "These states are calculated without spin–orbit coupling, which would split Au 5d.", "The remaining notes are on the crystal's structure and ground state.", "r²SCAN can choose the wrong magnetic order, or give one to a crystal that really has none."], "caution": "The crystal's structure or ground state is in some doubt; see the notes after the results.", "values": {"filled_shells": {"Au 5d": {"electrons_per_atom": 9.2, "centre_eV": -2.84, "lower_mark_eV": -5.7, "upper_mark_eV": -1.2}, "Tc 4d": {"electrons_per_atom": 4.7, "centre_eV": -3.72, "lower_mark_eV": -8.4, "upper_mark_eV": -0.4}, "P 3p": {"electrons_per_atom": 1.0, "centre_eV": -6.56, "lower_mark_eV": -8.1, "upper_mark_eV": -3.1}, "O 2p": {"electrons_per_atom": 5.0, "centre_eV": -4.44, "lower_mark_eV": -8.1, "upper_mark_eV": -1.7}}, "shares_within_0.3_eV_of_the_valence_band_top_percent": {"O 2p": 46, "Tc 4d": 42, "Au 5d": 7, "P 3p": 1, "the rest": 5}, "shares_within_0.3_eV_of_the_conduction_band_bottom_percent": {"Au 5d": 47, "O 2p": 33, "Tc 4d": 7, "P 3p": 1, "the rest": 12}, "shares_of_the_highest_filled_state_percent": {"O 2p": 51, "Tc 4d": 47, "the rest": 2}, "shares_of_the_lowest_empty_state_percent": {"Au 5d": 54, "O 2p": 30, "P 3p": 2, "the rest": 13}, "other_spins_edge_below_the_valence_band_top_eV": 0.21, "other_spins_edge_above_the_conduction_band_bottom_eV": 0.94, "top_and_bottom_have_opposite_spins": false}, "structure": {"cell": {"a": 4.725, "b": 5.059, "c": 7.386, "alpha": 79.5, "beta": 86.43, "gamma": 63.82}, "sites": [["Au", "1a", 0, 0, 0], ["Tc", "1b", 0, 0, 0.5], ["P", "2i", 0.3545, 0.3052, 0.715], ["O", "2i", 0.2223, 0.2181, 0.565], ["O", "2i", 0.2246, 0.2598, 0.9048], ["O", "2i", 0.2768, 0.8931, 0.2784], ["O", "2i", 0.2997, 0.6329, 0.6619]], "relaxed_in": "r²SCAN", "starting_structure": "a calculated one from the Alexandria database"}, "ground_state": {"method": "r²SCAN", "program": "our DFT code", "energy_above_hull_meV_per_atom": 62, "magnetic_order": "ferrimagnetic"}, "notes_on_the_results": {"notes": ["The remaining notes are on the crystal's structure and ground state.", "The crystal's relaxation began in space group C2/m with 12 atoms in the primitive cell, and didn't keep that symmetry.", "Without a U, the gap in r²SCAN of a compound with moments on an open d shell can be several times too narrow."]}, "run_times": {"this_property": ["Our DFT code, r²SCAN single point with density of states (24 atoms, 96 k-points, 672-point k-mesh for the density of states, spin-polarised): 3.3 min on 16 vCPUs (Intel Xeon)."]}}